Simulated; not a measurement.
{"material": "amorphous Sb₁₀Se₆₉Te₂₁", "nominal_atomic_percent": {"Sb": 10.0, "Se": 69.0, "Te": 21.0}, "how_its_cells_were_made": "A learned potential (a NEP) cooled 6 melts of about 100 atoms (starting temperature 1200 K) at 0.7 K/ps, under 0.3 GPa, and another, PET-MAD, annealed them. VASP, in r²SCAN+rVV10 without spin, then relaxed each glass's atoms and volume at 0 K. The melts were cooled under a load, which was chosen to bring six trial glasses near their measured densities. So fast a quench leaves more disorder than a real glass has, and the composition may really crystallise or unmix.", "cell": "Number 6 of 6. One cell's values scatter about the glass's.", "atoms_in_the_cell": {"Sb": 10, "Se": 69, "Te": 21}, "structure": {"method": "A learned potential's quench, last relaxed in r²SCAN+rVV10 by our DFT code.", "cubic_cell_side_angstrom": 14.658, "positions_angstrom": {"Sb": [[13.98, 5.31, 14.29], [10.52, 4.3, 6.79], [10.18, 9.85, 7.98], [12.4, 7.36, 5.3], [0.9, 2.12, 10.94], [4.23, 3.35, 12.86], [5.19, 7.62, 11.46], [8.22, 5.69, 11.18], [3.44, 7.1, 8.32], [11.46, 4.41, 11.72]], "Se": [[5.58, 1.77, 11.27], [7.84, 8.33, 11.34], [2.22, 6.9, 10.74], [1.77, 4.27, 0.4], [7.16, 11.54, 9.18], [14.59, 13.96, 0.7], [0.14, 9.3, 7.49], [5.03, 13.79, 5.59], [5.41, 13.02, 9.67], [11.36, 6.56, 3.01], [8.65, 3.44, 3.26], [9.21, 12.7, 9.43], [10.49, 5.94, 9.87], [8.72, 9.6, 3.99], [5.72, 5.6, 13.04], [14.47, 8.7, 12.4], [3.65, 10.9, 13.15], [10.23, 13.78, 12.77], [1.97, 11.03, 5.29], [3.96, 5.5, 3.56], [14.28, 11.26, 3.21], [9.82, 13.32, 4.73], [11.47, 2.38, 9.75], [4.85, 9.19, 3.5], [1.39, 7.49, 6.71], [8.81, 5.2, 4.75], [14.47, 3.12, 8.77], [11.59, 9.4, 1.11], [11.95, 9.28, 9.86], [12.91, 2.93, 14.45], [9.39, 5.92, 14.15], [13.96, 13.59, 2.91], [6.44, 6.04, 9.23], [10.72, 1.94, 5.79], [2.23, 4.35, 6.29], [4.16, 3.23, 6.89], [11.05, 0.42, 1.8], [4.46, 8.79, 13.79], [8.89, 11.81, 0.76], [11.43, 13.33, 6.5], [6.02, 4.5, 6.0], [12.14, 11.11, 6.68], [14.1, 1.18, 7.42], [8.77, 0.86, 1.18], [3.61, 12.76, 1.85], [8.88, 2.4, 12.89], [2.88, 3.87, 10.71], [2.65, 6.48, 14.63], [4.04, 9.51, 9.13], [7.44, 14.51, 2.83], [14.4, 8.31, 1.45], [2.01, 7.79, 1.8], [1.59, 9.24, 10.91], [12.88, 4.86, 5.89], [14.25, 12.11, 9.85], [13.99, 4.86, 11.58], [11.48, 6.75, 13.49], [14.55, 1.59, 5.14], [13.65, 6.2, 2.56], [4.9, 12.3, 0.0], [12.54, 14.24, 12.46], [2.3, 0.19, 9.87], [9.99, 11.82, 11.52], [3.09, 0.44, 13.44], [5.17, 4.63, 1.75], [13.32, 7.81, 8.74], [10.07, 7.74, 6.46], [5.21, 2.35, 2.02], [12.26, 11.14, 14.32]], "Te": [[1.25, 13.11, 6.69], [8.15, 11.58, 5.54], [9.03, 1.89, 10.31], [5.51, 9.02, 5.86], [3.94, 11.14, 6.94], [6.7, 1.95, 4.25], [7.35, 3.62, 8.12], [6.98, 0.68, 13.09], [1.3, 13.1, 11.45], [1.87, 4.0, 3.75], [11.83, 10.51, 3.44], [12.1, 2.67, 2.23], [12.71, 14.27, 9.92], [8.31, 9.97, 13.51], [8.02, 7.83, 0.65], [5.45, 0.2, 7.85], [0.12, 10.67, 14.02], [2.33, 0.44, 5.09], [8.45, 1.16, 6.86], [7.15, 10.44, 2.13], [2.33, 0.38, 1.09]]}}, "density": {"method": "The volume that VASP's r²SCAN+rVV10 gave after the learned potential's quench.", "known_error": "It was about 4% under the measured density in 32 chalcogenide glasses and films.", "g_per_cm3": 4.93}, "thermal_conductivity": {"method": "Calculated by the harmonic theory of Allen and Feldman, in r²SCAN+rVV10 without spin, by our plane-wave PAW DFT code. That relaxed the cell's atoms again at its volume, to 0.003 eV/Å, and found its force constants by perturbation theory, at 300 eV and Γ. They were interpolated to 4×4×4 wavevectors. The long-ranged forces of the Born charges are left out in this cell, where the filled and empty levels at that k-point, which may be a defect's, lie within 0.5 eV, and the levels there are smeared by 0.05 eV. A mode's diffusivity sums its couplings to the others by the heat flux, and we gave that sum's delta function a Gaussian's standard deviation of 0.31 meV, which is four spacings of the lower half of the modes. The modes have Bose–Einstein statistics, and the structure is frozen at every temperature. Anharmonicity, the long free paths of sound waves, any electrons' heat and a film's interfaces are left out.", "known_error": "It usually reads low, and it failed its check on changes. For about 35 chalcogenide glasses and films at room temperature, it gave a median of about 0.75 of the measured value, and 0.6 to 1.15 for eight in ten. Most bulk selenides read about 0.7, as did Ge₂Sb₂Te₅, the best-measured film, while one laboratory's films and two Te-rich glasses mostly read high. It followed the changes among bulk Ge–Ga–Se glasses, but among like tellurides it did worse than assuming none. Other temperatures are unchecked, and many such glasses soften or crystallise below 600 K.", "cautions": ["Some of these results are doubtful; see the notes after them."], "at_300_k_w_per_m_k": 0.144, "along_x_y_and_z_at_300_k_w_per_m_k": [0.149, 0.145, 0.139], "by_temperature_w_per_m_k": {"100 K": 0.135, "150 K": 0.141, "200 K": 0.143, "250 K": 0.144, "300 K": 0.144, "400 K": 0.145, "500 K": 0.145, "600 K": 0.145}, "notes_on_the_results": {"cautions": ["In this cell, some interpolated modes away from Γ are imaginary, and are left out."]}}, "run_times": ["r²SCAN+rVV10 relaxation, perturbation theory and Allen–Feldman sums in our DFT code (100 atoms): 1,165 s on 16 vCPUs (AMD EPYC)."]}